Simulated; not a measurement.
{"formula": "TiNi12Al3", "space_group": "P4/mmm", "property": "electric field gradients and quadrupole couplings", "method": {"name": "r²SCAN", "program": "our DFT code", "known_error": "In our tests on 74 crystals, none a known magnet or with a U, 83 quadrupole couplings lay typically 10% from the measured ones, but small ones can be far off, and in four salts with nearly degenerate d orbitals Fe's Mössbauer splittings were mostly 1.6 to 3 times too large."}, "notes": ["The gradients are for atoms at rest. Vzz is the tensor's principal value of largest size. A coupling is the size of eQVzz/h, for the isotope's tabulated quadrupole moment Q (Stone, IAEA, INDC(NDS)-0833, 2021). A site's number counts its element's sites in the structure's order.", "The gradients are those of the magnetic state, whose order, uneven filling of the orbitals or slight distortion can give a site a gradient or an asymmetry that the structure's symmetry forbids. Where it makes a site's atoms differ, the largest is given. An NQR line leaves out the hyperfine field of that order, which would split it."], "caution": "Some of these results are doubtful; see the notes after them.", "values": {"sites": {"Ti": {"Vzz_1e21_V_per_m2": 0.36, "asymmetry": 0.0, "isotope": "49Ti", "quadrupole_coupling_size_MHz": 2.16, "highest_NQR_line_MHz": 0.463}, "Ni1": {"Vzz_1e21_V_per_m2": -4.18, "asymmetry": 0.0, "isotope": "61Ni", "quadrupole_coupling_size_MHz": 16.4, "highest_NQR_line_MHz": 8.18}, "Ni2": {"Vzz_1e21_V_per_m2": -1.28, "asymmetry": 0.0, "isotope": "61Ni", "quadrupole_coupling_size_MHz": 5.01, "highest_NQR_line_MHz": 2.51}, "Ni3": {"Vzz_1e21_V_per_m2": -1.32, "asymmetry": 0.0, "isotope": "61Ni", "quadrupole_coupling_size_MHz": 5.19, "highest_NQR_line_MHz": 2.59}, "Ni4": {"Vzz_1e21_V_per_m2": -2.3, "asymmetry": 0.09, "isotope": "61Ni", "quadrupole_coupling_size_MHz": 9.0, "highest_NQR_line_MHz": 4.5}, "Ni5": {"Vzz_1e21_V_per_m2": -1.8, "asymmetry": 0.05, "isotope": "61Ni", "quadrupole_coupling_size_MHz": 7.03, "highest_NQR_line_MHz": 3.52}, "Al1": {"Vzz_1e21_V_per_m2": 0.01}, "Al2": {"Vzz_1e21_V_per_m2": -0.02}}}, "structure": {"cell": {"a": 3.544, "c": 14.081}, "sites": [["Ti", "1a", 0, 0, 0], ["Ni", "1c", 0.5, 0.5, 0], ["Ni", "1d", 0.5, 0.5, 0.5], ["Ni", "2h", 0.5, 0.5, 0.2514], ["Ni", "4i", 0, 0.5, 0.1272], ["Ni", "4i", 0, 0.5, 0.3756], ["Al", "1b", 0, 0, 0.5], ["Al", "2g", 0, 0, 0.2523]], "relaxed_in": "r²SCAN", "starting_structure": "a calculated one, made by putting other elements into a structure from the Materials Project or the Crystallography Open Database and relaxing it with the learned potential PET-OMat"}, "ground_state": {"method": "r²SCAN", "program": "our DFT code", "energy_above_hull_meV_per_atom": 0, "magnetic_order": "ferromagnetic", "kind_of_order_is_decided_in_this_method": false}, "notes_on_the_results": {"notes": ["By Löwdin's projections, Al1's p orbital along the axis of Vzz holds 0.84 electrons, and the two across it 0.84 each on average; Al2's p orbital along the axis of Vzz holds 0.87 electrons, and the two across it 0.85 each on average. These counts move charge from anions to cations, so they compare only between sites with like neighbours, and to about 0.03 electron. In our tests an imbalance of under 0.2 electron followed the gradient poorly.", "The gradient at Ni1, Ni2, Ni3, Ni4 and Ni5 is less sure than the known error says. In our repeats of gradients over 0.3 × 10²¹ V/m² that passed our other checks, our DFT code's and VASP's sizes differed by over a quarter at 17 of 48 sites of Ni and 12 of 44 of Ir, against 4% of all others.", "At Ti, Ni1, Ni2, Ni3, Ni4 and Ni5, a coarser mesh of k-points may change the gradient by up to a quarter, or by 0.04 × 10²¹ V/m² where it is small.", "At Al1 the asymmetry comes out as 0.00, with Vzz along c, and 27Al's coupling and highest NQR line as 0.021 and 0.006 MHz. Only Vzz is given as a value, and it shows only that the gradient is near zero, since in a metal so small a one may be mostly the k-mesh's noise.", "At Al2 the asymmetry comes out as 0.00, with Vzz along c, and 27Al's coupling and highest NQR line as 0.071 and 0.021 MHz. Only Vzz is given as a value, and it shows only that the gradient is near zero, since in a metal so small a one may be mostly the k-mesh's noise.", "The remaining notes are on the crystal's structure and ground state.", "The magnetic order is undecided, since the lowest states are too close to rank with confidence. DFT often gives a metal weak moments that the real one lacks, so this one's may not be real."]}, "run_times": {"this_property": ["Our DFT code, r²SCAN single point with electric field gradients, 2 runs (16 atoms, spin-polarised): 47 s (484 k-points) and 74 s (1,014 k-points) on 16 vCPUs (AMD EPYC).", "Our DFT code, r²SCAN single point (16 atoms, 1,352 k-points, spin-polarised): 96 s on 16 vCPUs (AMD EPYC).", "Together these used 58 vCPU-minutes."]}}